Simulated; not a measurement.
{"formula": "AlCr3VSe8", "space_group": "R3m", "property": "magnetic moments under pressure", "method": {"name": "r²SCAN, from cells of slightly less and more volume with the shape and atoms relaxed, at 0 K", "program": "dft", "known_error": "In our tests of r²SCAN on three strongly magnetic metals, the net moment's fall with pressure was within 12% of the measured one in two of them, but three times too small in YFe₂, and in 29 crystals whose d ln m/d ln V was 1 or more, another meta-GGA found no magnetic order in half, and typically differed by a factor of two in the rest."}, "notes": ["The remaining notes are on the crystal's structure and ground state.", "Without a U, r²SCAN can turn an insulating sulfide or selenide with moments into a metal, as r²SCAN did GaV₄S₈ in our tests, though most such metals had no gap in HSE06 either.", "r²SCAN can give a metal moments that are too large, or that the real one lacks, and can choose the wrong order."], "caution": "Some of these results are doubtful; see the notes after them.", "values": {"hydrostatic_bulk_modulus_GPa": 58.8}, "structure": {"cell": {"a": 7.368, "c": 17.873}, "sites": [["Al", "3a", 0, 0, 0], ["Cr", "9b", 0.1578, 0.8422, 0.4587], ["V", "3a", 0, 0, 0.6047], ["Se", "3a", 0, 0, 0.3781], ["Se", "3a", 0, 0, 0.8659], ["Se", "9b", 0.1534, 0.8466, 0.7079], ["Se", "9b", 0.1687, 0.8313, 0.2037]], "relaxed_in": "r²SCAN", "starting_structure": "a guess, made by putting other elements into another crystal's structure, and relaxing or resizing it with learned potentials"}, "ground_state": {"method": "r²SCAN", "program": "dft", "energy_above_hull_meV_per_atom": 18, "magnetic_order": "ferromagnetic"}, "notes_on_the_results": {"notes": ["With 2% less and more volume (steps of 0.02 in ln V), and the shape and atoms relaxed, in the same magnetic order, the pressure changes by +1.23 and −1.12 GPa, which is a bulk modulus of 58.8 GPa. Each 1% of volume changes a by 0.33% and c by 0.34%.", "The integral of the spin density's size, which is 1.01 μB per atom, changes by −0.79% when squeezed and by +0.78% when stretched, so d ln m/d ln V is 0.39. The net moment doesn't change.", "Its elastic constants didn't settle whether the structure is mechanically stable, and these results are for it with its symmetry kept.", "The remaining notes are on the crystal's structure and ground state.", "The gap depends on the magnetic order: on the k-points of the final runs in r²SCAN, an order with opposed spins at +5.9 meV per Cr or V atom has a gap of about 0.5 eV, where the given order has none.", "The V ions lie on a symmetry axis and, by a rough count from the net moment, may have their d level partly filled, and no run started from a Jahn–Teller distortion that alternates from ion to ion. So r²SCAN could have missed a gap that needs such a distortion, or an order of the orbitals or charges.", "The ground state's Fermi level lies about 0.2 eV above a gap of about 0.3 eV, with 1 electron between them for every 13 atoms."]}, "run_times": {"this_property": ["r²SCAN relaxation in a fixed cell, 5 runs (13 atoms, 7×7×7 k-mesh, spin-polarised): from 47 s (2 steps) to 3.0 min (3 steps) on 16 vCPUs, summing to 8.8 min."]}}